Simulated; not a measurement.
{"formula": "MgPd2Al2", "space_group": "P4/mbm", "property": "Bader charges", "method": {"name": "r²SCAN, with Bader's analysis of the density", "program": "our DFT code", "known_error": "In our tests on over 100 crystals, our DFT code's and VASP's mean charges of an element differed by 0.01 e in the median, and by about 0.3 e at most, in perchlorates, where our DFT code's match a calculation with all the electrons."}, "notes": ["A Bader charge is not an oxidation state: in a salt it's usually smaller, and in an alloy it also counts how the atoms share the space.", "Our own script averages the atoms' charges, and gives any maximum of the density on a bond between two like atoms of a non-metal or metalloid to those atoms.", "Electrons between the atoms, as in an electride, count as an atom's unless the density has a maximum there."], "caution": "The crystal's structure or ground state is in some doubt; see the notes after the results.", "values": {"mean_charges_e": {"Mg": 1.57, "Pd": -2.29, "Al": 1.5}, "mean_basin_volumes_Å3": {"Mg": 6.4, "Pd": 27.2, "Al": 8.6}}, "structure": {"cell": {"a": 7.319, "c": 2.909}, "sites": [["Mg", "2a", 0, 0, 0], ["Pd", "4h", 0.1656, 0.6656, 0.5], ["Al", "4g", 0.3692, 0.8692, 0]], "relaxed_in": "r²SCAN", "starting_structure": "a calculated one from the Alexandria database"}, "ground_state": {"method": "r²SCAN", "program": "our DFT code", "energy_above_hull_meV_per_atom": 49, "magnetic_order": "none"}, "notes_on_the_results": {"notes": ["The remaining notes are on the crystal's structure and ground state.", "Another structure of this formula, one from Alexandria in space group P4/mbm too but with its atoms arranged differently, lies 13 meV per atom below the crystal."]}, "run_times": {"this_property": ["Our DFT code, r²SCAN single point with Bader charges (10 atoms, 550 k-points): 43 s on 4 vCPUs (Intel Xeon)."]}}